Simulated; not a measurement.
{"reaction": "PI3 → PI2 + I", "what": "Loss of I from phosphorus triiodide as a radical, in the gas", "about": "Each species is calculated as one uncharged molecule in vacuum, in its lowest form found, whatever its form in a real solid, liquid or vapour. Molecules are chosen to fill series, and some have never been made.", "series": ["Loss of I from MI3 as a radical, in the gas", "Loss of X from PX3 as a radical, in the gas", "Loss of I from PIZ2 as a radical, in the gas", "Loss of I from PIₙ as a radical, in the gas"], "method": {"program": "The DFT code, in Gaussian basis sets, with all electrons and scalar relativity (X2C).", "structures": "Shapes, conformers and spins were searched with the learned potential OrbMol-v2. The lowest few of each spin were then relaxed in PBE0-D3(BJ), which also gave the harmonic vibrations. That used x2c-TZVPPall on C and H, and the energies' basis on other atoms.", "energies": "Single points on those structures, each with a search for lower electronic states, in x2c-TZVPPall (quadruple zeta from K on) with added diffuse functions, and with no counterpoise correction. Open shells are unrestricted, and so is a singlet where that lowers it. Each species has the spin that is lowest in ωB97M-V, which is the main method. ωB97M(2) is a double hybrid.", "CCSD(T)": "On restricted Hartree–Fock orbitals, in x2c-TZVPPall, plus MP2's change on going to x2c-QZVPPall with added diffuse functions. Hf to Hg instead have cc-pwCVTZ-PP and cc-pwCVQZ-PP, with core potentials. The valence is correlated, with any shells just under it, and the rest is frozen. It isn't extrapolated to a complete basis.", "thermal_terms": "An ideal gas at 1 bar, of rigid rotors with PBE0-D3(BJ)'s unscaled harmonic vibrations. The entropy of modes under about 100 cm⁻¹ is damped by Grimme's formula. Only one conformer counts, so entropies and free energies of floppy molecules are rough. All the methods share these terms, and the spin–orbit shift.", "charges_and_bond_orders": "Intrinsic charges and spin populations come from the DFT code's own form of intrinsic atomic orbitals, and bond orders are Wiberg–Mayer indices in similar orbitals.", "spin_orbit_coupling": "Its shift is that of self-consistent two-component PBE0, in a triple-zeta basis with spin–orbit core potentials on heavy atoms. A light degenerate radical has its first-order lowering instead, and a free F, Cl or Br atom has its hydride's shift plus that lowering (an atom's from the DFT code's built-in PBE atom)."}, "check_against_measurements": "On 36 measured main-group bond enthalpies (nearly all to H, halogens or alkyls, and none of them to Ga or In), ωB97M-V is off by a mean of 10 kJ/mol (3.1%), and passes the marks that were set beforehand. Its changes between like molecules are 18% off, and 40 of the 40 clear ones have the right sign. The other methods' mean errors are PBE0-D3(BJ) 4.7% on 39, r²SCAN-D4 5.4% on 39, ωB97M(2) 3.3%, CCSD(T) 3.3% on 38. Cases that the two ωB97M functionals were probably fitted to don't count for those.", "check_of_the_search": "Of 139 random reactions that were searched again, with 2.5 times the effort and other random starts, 0 of 263 species and 2 of 32 saddles came out over 4 kJ/mol lower. The largest fall in a barrier was 41 kJ/mol (13%). The reaction enthalpies moved by a mean of 0.1 kJ/mol (0.04%). That leaves out 1 whose repeat hadn't ended.", "products_less_reactants": {"enthalpy_at_298_K_kJ_per_mol": {"ωB97M-V": 171.6, "PBE0-D3(BJ)": 180.6, "r²SCAN-D4": 173.9, "ωB97M(2)": 181.8, "CCSD(T)": 177.0}, "agreement": "The 5 values agree on its sign. They span 10 kJ/mol, or 6% of ωB97M-V's.", "its_parts_kJ_per_mol": {"ωB97M-V electronic energy": 203.4, "spin–orbit shift": -30.2, "PBE0-D3(BJ) zero-point energy": -2.8, "heating to 298 K": 1.1}, "PBE0-D3(BJ)_entropy_at_298_K_J_per_mol_K": 138, "ωB97M-V_Gibbs_energy_at_1_bar_kJ_per_mol": {"298 K": 130, "500 K": 101, "700 K": 72}, "D3(BJ)_dispersion's_part_of_PBE0's_value_kJ_per_mol": 11.2}, "the_broken_bond_in_PBE0-D3(BJ)": {"ligand": "I", "distances_Å": {"P–I": 2.448}, "bond_order": 0.99, "relaxed_force_constant_N_per_m": 157, "ligand's_intrinsic_charge_e": -0.07, "ligand's_Bader_charge_e": -0.13, "electronic_energy_to_part_the_unrelaxed_fragments_kJ_per_mol": 214, "their_relaxation_afterwards_kJ_per_mol": {"the rest": -2, "the ligand": 0}}, "ceilings_on_the_rate": {"method": "A rough ceiling, as no path was searched: the equilibrium constant, times the rate at which the two products would rejoin if every collision of hard spheres 5 Å across did so, and at most kT/h. A barrier to rejoining, a change of spin or the need to line up makes the real rate lower, perhaps by powers of ten. It's the forward rate alone, in the high-pressure limit, so a small molecule at a reactor's pressure can be far slower, and a surface far faster. The rates aren't checked against measurements, and an error of 10 kJ/mol changes one 8-fold at 300 °C. The methods share their entropies, whose error can be tenfold too, and isn't in the spread.", "200 °C": {"log10_of_the_rate_per_s": {"ωB97M-V": -2.0, "PBE0-D3(BJ)": -3.0, "r²SCAN-D4": -2.3, "ωB97M(2)": -3.1, "CCSD(T)": -2.6}, "spread_across_methods_in_powers_of_ten": 1.1, "in_ωB97M-V": {"set_by": "the products' parting", "ΔH_kJ_per_mol": 171, "log10_of_the_prefactor_of_exp(−ΔH/RT)_per_s": 16.9}}, "300 °C": {"log10_of_the_rate_per_s": {"ωB97M-V": 1.3, "PBE0-D3(BJ)": 0.5, "r²SCAN-D4": 1.1, "ωB97M(2)": 0.4, "CCSD(T)": 0.8}, "spread_across_methods_in_powers_of_ten": 0.9, "in_ωB97M-V": {"set_by": "the products' parting", "ΔH_kJ_per_mol": 171, "log10_of_the_prefactor_of_exp(−ΔH/RT)_per_s": 16.8}}, "400 °C": {"log10_of_the_rate_per_s": {"ωB97M-V": 3.6, "PBE0-D3(BJ)": 2.9, "r²SCAN-D4": 3.4, "ωB97M(2)": 2.8, "CCSD(T)": 3.2}, "spread_across_methods_in_powers_of_ten": 0.8, "in_ωB97M-V": {"set_by": "the products' parting", "ΔH_kJ_per_mol": 170, "log10_of_the_prefactor_of_exp(−ΔH/RT)_per_s": 16.8}}}, "species": [{"species": "PI3", "name": "phosphorus triiodide", "formula": "I3P", "spin": "singlet", "starts_relaxed": {"by the learned potential": 16, "by DFT, until clearly higher": 3}, "in_PBE0-D3(BJ)": {"bonds_to_the_centre": [{"ligand": "I", "count": 3, "distances_Å": {"P–I": 2.448}, "bond_order": 0.99, "relaxed_force_constant_N_per_m": 157, "ligand's_intrinsic_charge_e": -0.07}], "angles_degrees": {"I–P–I": [102]}, "centre's_charge_e": {"intrinsic": 0.19, "Bader": 0.4}, "dipole_moment_D": 0.01, "highest_filled_level_eV": -7.34, "orbital_gap_eV": 4.47, "zero_point_energy_kJ_per_mol": 7.6, "entropy_at_298_K_J_per_mol_K": 368, "strongest_harmonic_infrared_bands_[cm⁻¹,km/mol]": [[322, 2], [345, 135]], "atoms_Å": "P 0.000 0.000 0.000; I -1.444 1.452 1.343; I 0.149 1.217 -2.119; I 2.205 0.390 0.988"}}, {"species": "PI2", "name": "phosphorus diiodide", "formula": "I2P", "spin": "doublet", "⟨S²⟩_in_ωB97M-V": 0.755, "starts_relaxed": {"by the learned potential": 8, "by DFT, until clearly higher": 3}, "in_PBE0-D3(BJ)": {"bonds_to_the_centre": [{"ligand": "I", "count": 2, "distances_Å": {"P–I": 2.412}, "bond_order": 1.15, "relaxed_force_constant_N_per_m": 181, "ligand's_intrinsic_charge_e": -0.03}], "angles_degrees": {"I–P–I": [104]}, "centre's_charge_e": {"intrinsic": 0.05, "Bader": 0.28}, "centre's_intrinsic_spin_population": 0.82, "dipole_moment_D": 0.02, "highest_filled_level_eV": -6.47, "orbital_gap_eV": 3.0, "zero_point_energy_kJ_per_mol": 4.8, "entropy_at_298_K_J_per_mol_K": 325, "strongest_harmonic_infrared_bands_[cm⁻¹,km/mol]": [[348, 7], [362, 78]], "atoms_Å": "P 0.000 0.000 0.000; I -0.779 -0.335 2.258; I 2.010 -1.325 -0.144"}}, {"species": "I", "name": "iodine atom", "formula": "I", "smiles": "[I]", "spin": "doublet", "⟨S²⟩_in_ωB97M-V": 0.753}], "run_times": ["search over shapes, conformers and spins, with the learned potential OrbMol-v2, 2 runs (3 to 4 atoms): 10 to 15 s each on 4 vCPUs (AMD EPYC).", "PBE0-D3(BJ) relaxations and vibrations, in the DFT code, 3 runs (1 to 4 atoms): 6 to 735 s each on 4 vCPUs (AMD EPYC).", "single points in four functionals, with PBE0's charges and bond orders, in the DFT code, 3 runs (1 to 4 atoms): 7 to 106 s each on 4 vCPUs (AMD EPYC).", "PBE0 single points without and with spin–orbit coupling, in the DFT code, 3 runs (1 to 4 atoms): 4 to 25 s each on 4 vCPUs (AMD EPYC).", "CCSD(T) in a triple-zeta basis, and MP2 in a quadruple-zeta one, in the DFT code (4 atoms): 42 s on 16 vCPUs (AMD EPYC).", "CCSD(T) in a triple-zeta basis, and MP2 in a quadruple-zeta one, in the DFT code (3 atoms): 55 s on 8 vCPUs (AMD EPYC).", "CCSD(T) in a triple-zeta basis, and MP2 in a quadruple-zeta one, in the DFT code (1 atoms): 5 s on 4 vCPUs (AMD EPYC).", "PBE0-D3(BJ) single points of the two unrelaxed fragments, in the DFT code (3 atoms): 9 s on 4 vCPUs (AMD EPYC)."]}